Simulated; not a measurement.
{"formula": "VCrMnAl", "space_group": "F-43m", "property": "magnetic moments under pressure", "method": {"name": "r²SCAN, from cells of slightly less and more volume with the shape and atoms relaxed, at 0 K", "program": "dft", "known_error": "In our tests of r²SCAN on three strongly magnetic metals, the net moment's fall with pressure was within 12% of the measured one in two of them, but three times too small in YFe₂, and in 29 crystals whose d ln m/d ln V was 1 or more, another meta-GGA found no magnetic order in half, and typically differed by a factor of two in the rest."}, "notes": ["r²SCAN can give V, Cr or Mn moments that are too large, or that the real metal lacks, and may then make it far too soft. In one test, on ten metals in which a third or more of the atoms were of those elements and had at least 1 μB, three bulk moduli were 24 to 43% below the measured ones, and the rest within 18%.", "The remaining notes are on the crystal's structure and ground state.", "r²SCAN can give a metal moments that are too large, or that the real one lacks, and can choose the wrong order."], "structure": {"cell": {"a": 5.94}, "sites": [["V", "4a", 0, 0, 0], ["Cr", "4c", 0.25, 0.25, 0.25], ["Mn", "4d", 0.75, 0.75, 0.75], ["Al", "4b", 0.5, 0.5, 0.5]], "relaxed_in": "r²SCAN", "starting_structure": "a calculated one from the Open Quantum Materials Database"}, "values": {"log_moment_slope_with_log_volume": 1.73, "hydrostatic_bulk_modulus_GPa": 131}, "ground_state": {"method": "r²SCAN", "program": "dft", "energy_above_hull_meV_per_atom": 0, "magnetic_order": "ferrimagnetic"}, "notes_on_the_results": {"notes": ["With 2% less and more volume (steps of 0.02 in ln V), and the shape and atoms relaxed, in the same magnetic order, the pressure changes by +2.79 and −2.43 GPa, which is a bulk modulus of 131 GPa.", "The integral of the spin density's size, which is 1.74 μB per atom, changes by −3.35% when squeezed and by +3.59% when stretched, so d ln m/d ln V is 1.73. The net moment changes by −0.007 and +0.017 μB per formula unit."]}, "run_times": {"this_property": ["r²SCAN relaxation in a fixed cell, 3 runs (4 atoms, 16×16×16 k-mesh, spin-polarised, 1 step): 4 to 10 s each on 16 vCPUs, summing to 18 s."]}}